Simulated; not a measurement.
{"formula": "CsReF8", "space_group": "P4/nmm", "property": "phonon spectrum", "method": {"name": "harmonic phonons by finite displacements in r²SCAN", "program": "The DFT code for the forces and phonopy 4.13 for the interpolation, with our own scripts for the force constants and sums", "known_error": "In our tests of r²SCAN on insulators without moments, the highest optical frequency at Γ, without any longitudinal shift, was typically 1.3% from the measured one (91 crystals) and the entropy at 298 K 1.2% (62), with nine in ten within about 6 and 4%, but one soft polar mode was 30% too low."}, "notes": ["The force constants are from frozen waves at 6 distinct wavevectors, on a superlattice that is at least 10 Å across.", "The LO–TO splitting is from Born charges and ε∞ found by perturbation theory with r²SCAN.", "The sums over the modes are given whether or not the crystal survives to each temperature, and leave out anharmonicity and thermal expansion.", "An instability between the calculated wavevectors could be missed, as could a weak one to a uniform strain.", "The Debye temperature is that of a Debye spectrum with the same mean frequency, and can lie far from the usual one, which rests on the sound waves.", "The dispersion's lines are in the reciprocal axes of the conventional cell, and run from Γ up to the wave that doubles the primitive cell. A point with * is interpolated, which is least sure for the lowest branches, and can make a real mode imaginary. At ζ = 0 the longitudinal modes have their shift for that direction.", "The values leave out spin–orbit coupling.", "The remaining notes are on the crystal's structure and ground state.", "The gap of a halide in r²SCAN is typically 25 to 35% too narrow, by our tests."], "caution": "Some of these results are doubtful; see the notes after them.", "structure": {"origin_choice": 2, "cell": {"a": 7.871, "c": 5.106}, "sites": [["Cs", "2a", 0.75, 0.25, 0], ["Re", "2c", 0.25, 0.25, 0.3856], ["F", "8i", 0.25, 0.0467, 0.583], ["F", "8j", 0.1068, 0.1068, 0.1816]], "relaxed_in": "r²SCAN", "starting_structure": "a calculated one from the Materials Project"}, "values": {"has_imaginary_modes": null, "highest_frequency_cm-1": 682, "optical_frequencies_at_gamma_cm-1": [14, 14, 16, 16, 33, 36, 36, 41, 49, 64, 68, 69, 70, 73, 76, 76, 79, 79, 91, 246, 248, 311, 311, 311, 311, 314, 314, 370, 370, 377, 377, 405, 405, 405, 405, 416, 417, 428, 447, 449, 474, 513, 518, 528, 533, 536, 536, 536, 536, 586, 586, 613, 613, 633, 633, 681, 682], "frequencies_at_zone_boundary_cm-1": {"M": [8, 8, 19, 19, 30, 30, 40, 40, 45, 45, 52, 52, 58, 58, 64, 64, 68, 68, 87, 87, 89, 89, 247, 247, 310, 310, 311, 311, 316, 316, 370, 370, 382, 382, 405, 405, 406, 406, 416, 416, 441, 441, 454, 454, 516, 516, 529, 529, 535, 535, 538, 538, 586, 586, 610, 610, 660, 660, 682, 682], "X": [9, 9, 16, 16, 24, 24, 25, 25, 44, 44, 51, 51, 67, 67, 68, 68, 72, 72, 80, 80, 85, 85, 247, 247, 310, 310, 312, 312, 315, 315, 373, 373, 379, 379, 405, 405, 406, 406, 416, 416, 437, 437, 458, 458, 515, 515, 529, 529, 536, 536, 537, 537, 586, 586, 623, 623, 649, 649, 681, 681], "R": [28, 28, 29, 29, 35, 35, 38, 38, 42, 42, 60, 60, 66, 66, 67, 67, 70, 70, 78, 78, 80, 80, 247, 247, 311, 311, 311, 311, 335, 335, 370, 370, 371, 371, 409, 409, 413, 413, 415, 415, 436, 436, 453, 453, 515, 515, 530, 530, 543, 543, 544, 544, 606, 606, 614, 614, 622, 622, 681, 681], "A": [28, 28, 29, 29, 32, 32, 33, 33, 53, 53, 55, 55, 67, 67, 68, 68, 74, 74, 74, 74, 76, 76, 247, 247, 309, 309, 313, 313, 334, 334, 367, 367, 374, 374, 409, 409, 413, 413, 420, 420, 435, 435, 453, 453, 515, 515, 529, 529, 538, 538, 552, 552, 606, 606, 608, 608, 623, 623, 681, 681], "Z": [28, 28, 28, 28, 31, 38, 38, 41, 45, 49, 49, 61, 63, 65, 70, 70, 70, 71, 74, 74, 75, 95, 246, 248, 310, 310, 312, 312, 333, 341, 367, 367, 373, 373, 408, 408, 413, 413, 413, 414, 432, 437, 447, 459, 513, 520, 531, 532, 536, 536, 547, 547, 599, 610, 610, 617, 617, 636, 681, 682]}, "dispersion_cm-1": {"(ζ, 0, 0)": {"ζ = 0": [0, 0, 0, 14, 14, 16, 22, 33, 36, 36, 41, 49, 64, 68, 69, 70, 73, 76, 76, 79, 91, 94, 246, 248, 311, 311, 311, 314, 314, 316, 370, 377, 377, 381, 405, 405, 405, 406, 416, 417, 428, 447, 449, 474, 513, 518, 528, 533, 536, 536, 536, 537, 586, 586, 613, 633, 633, 658, 681, 682], "ζ = 1/4*": [6, 12, 13, 15, 17, 18, 29, 32, 33, 42, 46, 50, 68, 68, 68, 70, 71, 72, 78, 79, 90, 90, 246, 248, 311, 311, 311, 314, 314, 316, 371, 375, 377, 380, 405, 405, 405, 406, 416, 417, 431, 444, 452, 468, 514, 517, 528, 531, 536, 537, 537, 537, 586, 586, 616, 630, 639, 656, 681, 682], "ζ = 1/2": [9, 9, 16, 16, 24, 24, 25, 25, 44, 44, 51, 51, 67, 67, 68, 68, 72, 72, 80, 80, 85, 85, 247, 247, 310, 310, 312, 312, 315, 315, 373, 373, 379, 379, 405, 405, 406, 406, 416, 416, 437, 437, 458, 458, 515, 515, 529, 529, 536, 536, 537, 537, 586, 586, 623, 623, 649, 649, 681, 681]}, "(ζ, ζ, 0)": {"ζ = 0": [0, 0, 0, 14, 14, 16, 22, 33, 36, 36, 41, 49, 64, 68, 69, 70, 73, 76, 76, 79, 91, 94, 246, 248, 311, 311, 311, 314, 314, 316, 370, 377, 377, 381, 405, 405, 405, 406, 416, 417, 428, 447, 449, 474, 513, 518, 528, 533, 536, 536, 536, 537, 586, 586, 613, 633, 633, 658, 681, 682], "ζ = 1/4*": [8, 12, 17, 18, 19, 24, 31, 36, 41, 41, 43, 49, 62, 65, 68, 69, 70, 71, 80, 83, 89, 91, 247, 248, 310, 310, 311, 313, 315, 316, 370, 373, 379, 381, 405, 405, 406, 406, 416, 417, 433, 444, 451, 464, 514, 517, 528, 531, 536, 536, 537, 537, 586, 586, 612, 623, 647, 659, 681, 682], "ζ = 1/2": [8, 8, 19, 19, 30, 30, 40, 40, 45, 45, 52, 52, 58, 58, 64, 64, 68, 68, 87, 87, 89, 89, 247, 247, 310, 310, 311, 311, 316, 316, 370, 370, 382, 382, 405, 405, 406, 406, 416, 416, 441, 441, 454, 454, 516, 516, 529, 529, 535, 535, 538, 538, 586, 586, 610, 610, 660, 660, 682, 682]}, "(0, 0, ζ)": {"ζ = 0": [0, 0, 0, 14, 14, 16, 16, 33, 36, 36, 41, 64, 67, 68, 69, 70, 73, 76, 76, 79, 79, 91, 246, 248, 311, 311, 311, 314, 314, 336, 370, 370, 377, 377, 405, 405, 405, 405, 416, 417, 428, 447, 449, 474, 513, 518, 528, 533, 536, 536, 536, 536, 586, 613, 613, 633, 633, 636, 682, 682], "ζ = 1/4*": [17, 17, 21, 21, 28, 31, 31, 36, 38, 43, 43, 63, 65, 67, 69, 70, 74, 74, 74, 77, 77, 93, 246, 248, 310, 310, 313, 313, 322, 339, 368, 368, 374, 374, 406, 406, 410, 410, 414, 415, 429, 443, 448, 466, 513, 519, 529, 533, 535, 535, 543, 543, 592, 611, 611, 626, 626, 636, 681, 682], "ζ = 1/2": [28, 28, 28, 28, 31, 38, 38, 41, 45, 49, 49, 61, 63, 65, 70, 70, 70, 71, 74, 74, 75, 95, 246, 248, 310, 310, 312, 312, 333, 341, 367, 367, 373, 373, 408, 408, 413, 413, 413, 414, 432, 437, 447, 459, 513, 520, 531, 532, 536, 536, 547, 547, 599, 610, 610, 617, 617, 636, 681, 682]}}, "density_of_states": {"bin_width_cm-1": 40, "percent_of_modes": [13, 20, 3, 0, 0, 0, 3, 8, 2, 7, 13, 4, 3, 10, 2, 7, 1, 3]}, "mean_frequency_cm-1": 310, "mean_frequency_by_element_cm-1": {"Cs": 57, "Re": 212, "F": 353}, "debye_temperature_of_the_mean_frequency_K": 594, "widest_gap_cm-1": 151, "branch_groups": [{"branches": 22, "range_cm-1": [0, 95], "kinetic_energy_percent": {"F": 58, "Cs": 27, "Re": 15}}, {"branches": 2, "range_cm-1": [246, 248], "kinetic_energy_percent": {"F": 100}}, {"branches": 6, "range_cm-1": [309, 341], "kinetic_energy_percent": {"F": 84, "Re": 16}}, {"branches": 4, "range_cm-1": [367, 382], "kinetic_energy_percent": {"F": 77, "Re": 23}}, {"branches": 6, "range_cm-1": [405, 420], "kinetic_energy_percent": {"F": 100}}, {"branches": 4, "range_cm-1": [428, 474], "kinetic_energy_percent": {"F": 100}}, {"branches": 2, "range_cm-1": [513, 520], "kinetic_energy_percent": {"F": 100}}, {"branches": 6, "range_cm-1": [528, 552], "kinetic_energy_percent": {"F": 100}}, {"branches": 6, "range_cm-1": [585, 660], "kinetic_energy_percent": {"F": 87, "Re": 13}}, {"branches": 2, "range_cm-1": [681, 682], "kinetic_energy_percent": {"F": 100}}], "zero_point_energy_meV_per_atom": 57.6, "vibrational_free_energy_meV_per_atom": {"50 K": 56, "100 K": 50, "200 K": 31, "298 K": 5, "600 K": -115, "1000 K": -329}, "vibrational_entropy_J_per_K_mol_atoms": {"50 K": 7.6, "100 K": 13.6, "200 K": 22.6, "298 K": 29.8, "600 K": 45.0, "1000 K": 57.3}, "isochoric_heat_capacity_J_per_K_mol_atoms": {"50 K": 7.5, "100 K": 10.2, "200 K": 16.1, "298 K": 19.7, "600 K": 23.4, "1000 K": 24.3}, "isochoric_specific_heat_at_298_K_J_per_g_K": 0.419, "mean_on_site_force_constant_N_per_m": {"Cs": 30, "Re": 987, "F": 188}, "rms_displacement_along_one_axis_at_298_K_Å": null, "rms_displacement_along_one_axis_at_0_K_Å": null, "rms_displacement_by_axis_at_298_K_Å": null}, "ground_state": {"method": "r²SCAN", "program": "dft", "energy_above_hull_meV_per_atom": 0, "magnetic_order": "none"}, "notes_on_the_results": {"notes": ["The mode of 8 cm⁻¹ at M is within the calculation's noise of zero, and so might be imaginary.", "The optical frequencies at Γ are without the shift of the longitudinal modes, which takes none above the highest.", "The zone's boundary is listed only where a wave doubles the cell. The softest mode there has 80% of its kinetic energy on F and 17% on Re. F moves furthest.", "A mode at Γ or on the zone's boundary is too soft, beside the calculation's noise, to be sure of its frequency or that it's real, so the displacements are unsettled and may be far off, and the sums at 50 to 200 K are less sure than the rest."]}, "run_times": {"this_property": ["r²SCAN single point (20 atoms, 64 k-points): 13 s on 4 vCPUs (AMD EPYC).", "r²SCAN single point, 46 runs: from 6 s (20 atoms, 64 k-points) to 23 s (40 atoms, 32 k-points) on 16 vCPUs, summing to 13 min.", "r²SCAN DFPT permittivity and Born charges with their ground state (20 atoms, 48 k-points, further k-points of its own for the field's response): 15 s on 16 vCPUs (AMD EPYC).", "phonopy, phonon spectrum and thermal properties from given force constants (20 atoms): 3 s on 4 vCPUs (AMD EPYC).", "phonopy, phonon density of states from given force constants (20 atoms): 2 s on 4 vCPUs (AMD EPYC).", "phonopy, phonon dispersion from given force constants (20 atoms): 2 s on 4 vCPUs (AMD EPYC).", "Together these used 3.5 vCPU-hours."]}}